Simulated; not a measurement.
{"formula": "Hg3AsS4Br", "space_group": "P6_3mc", "property": "relaxed structure and ground state", "method": {"name": "rev-vdW-DF2", "program": "VASP 6.6.1", "in_general": "The crystal is relaxed with density functional theory in VASP, a plane-wave PAW code, using rev-vdW-DF2, a nonlocal van der Waals functional, with spin. DFT starts from a learned potential's guess (PET-MAD or PET-OMat) where that lies near the starting structure, and from the starting structure too where the guess goes far. A few collinear magnetic orders are tried wherever a moment survives, and the relaxation keeps the starting symmetry unless such an order lowers it. All this is at 0 K, for perfectly ordered crystals, without zero-point energy, spin–orbit coupling or a Hubbard U. VASP gives the energies, forces and stresses, and our own optimiser moves the atoms and the cell, with the stress corrected for the finite cutoff."}, "structure": {"cell": {"a": 7.531, "c": 9.287}, "sites": [["Hg", "6c", 0.4957, 0.5043, 0], ["As", "2a", 0, 0, 0.0169], ["S", "2b", "1/3", "2/3", 0.1411], ["S", "6c", 0.1486, 0.8514, 0.3822], ["Br", "2b", "1/3", "2/3", 0.7218]], "relaxed_in": "rev-vdW-DF2", "starting_structure": "a measured one from the Crystallography Open Database", "before_relaxation": {"space_group": "P6_3mc", "cell": {"a": 7.43, "c": 9.364}, "sites": [["Hg", "6c", 0.4954, 0.5046, 0], ["As", "2a", 0, 0, 0.018], ["S", "2b", "1/3", "2/3", 0.137], ["S", "6c", 0.1488, 0.8512, 0.3852], ["Br", "2b", "1/3", "2/3", 0.7216]]}}, "values": {"volume_Å3_per_atom": 25.34, "density_g_per_cm3": 6.44, "formation_energy_eV_per_atom": -0.22, "band_gap_eV": 1.33, "least_direct_gap_eV": 1.57, "magnetic_order": "none"}, "measured": ["Measured at an unlisted temperature: a = 7.430 Å and c = 9.364 Å (Inorganic Chemistry, 2000; COD 4321634). The relaxed volume is 1.9% larger. In the measured cell, the relaxed fractional coordinates put every atom within 0.05 Å of its measured place."], "notes_on_the_results": {"notes": ["Relaxed Hg₃AsS₄Br: space group P6_3mc, 18 atoms in the primitive cell, 25.34 Å³ per atom, 6.44 g/cm³", "Neighbours: Hg has 3 S (1 at 2.49 and 2 at 2.57 Å) and 2 Br at 3.04 and 3.34 Å. As has 3 S at 2.31 Å [AsS₃ trigonal pyramid]. S1 has 3 Hg at 2.49 Å. S2 has 1 As at 2.31 Å and 2 Hg at 2.57 Å. Br has 6 Hg (3 at 3.04 and 3 at 3.34 Å). The shortest Hg–Hg distance is 3.67 Å.", "Formation energy: −0.220 eV per atom, from β-Hg (space group I4/mmm; rev-vdW-DF2 puts this form 18 meV per atom lower than α-Hg), grey As (space group R-3m), orthorhombic S₈ (space group Fddd) and solid Br₂ (space group Cmce).", "Magnetism: no moments survive from a start with parallel spins.", "Band gap (rev-vdW-DF2): 1.33 eV, indirect, from a point near k = (0.28, 0.17, 0) to a point near k = (0, 0, 0.25). The least direct gap is 1.57 eV, at Γ. Here k is in the reciprocal axes of the conventional cell."]}, "run_times": {"this_calculation": ["The learned potential PET-MAD, first guess at the structure, which DFT may not use (18 atoms): 10 s on 4 vCPUs (AMD EPYC).", "VASP, rev-vdW-DF2 single point (18 atoms, 18 k-points, spin-polarised, light settings): 95 s on 32 vCPUs (AMD EPYC).", "The learned potential PET-OMat, finite-difference Hessian to precondition DFT's relaxation, 2 runs (18 atoms): 10 to 13 s each on 4 vCPUs (AMD EPYC).", "VASP, rev-vdW-DF2 relaxation, 2 runs (18 atoms): 5.2 min (4×4×4 k-mesh, 3 steps) and 6.4 min (18 k-points, 4 steps) on 32 vCPUs (Intel Xeon).", "VASP, rev-vdW-DF2 single point with band energies (18 atoms, 3×3×3 k-mesh, bands at 72 k-points): 5.3 min on 32 vCPUs (AMD EPYC).", "Together these used 9.9 vCPU-hours."]}}